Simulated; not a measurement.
{"formula": "Li2TeO3", "space_group": "C2/c", "property": "surface energy and band edges", "of": {"face": "(0 0 1)", "termination": "Te, with O at 0.28 Å beneath it as cut"}, "method": {"name": "r²SCAN+rVV10 on a slab, with HSE06 for the band edges that are marked so", "program": "dft", "known_error": "In our tests on ten faces, ionisation energies were on average 0.4 eV off in HSE06 and 0.8 in r²SCAN, and up to 1.1 and 1.7 too low (MgO), and seven faces' affinities 0.3 and 0.4 eV off on average, and up to 0.9 and 1.2; the surface energy is untested."}, "notes": ["Layers, chains or molecules can stay where the learned potential left them, with forces under the limit, so the outer atoms' moves are unsure.", "The cut breaks no bond between nearest neighbours.", "The slab is bare and stoichiometric. A learned potential (PET-OMat) chose its cut and starting positions, from which r²SCAN+rVV10 relaxed it, with its middle held. A reconstruction may have been missed.", "The values leave out spin–orbit coupling.", "The remaining notes are on the crystal's structure and ground state.", "The gap in r²SCAN+rVV10 is typically 20 to 30% too narrow, by our tests."], "values": {"surface_energy_J_per_m2": 0.16, "cleavage_energy_meV_per_A2": 19.5, "ionisation_energy_eV": 5.68, "electron_affinity_eV": 1.78, "ionisation_energy_hse06_eV": 6.2, "electron_affinity_hse06_eV": 1.44, "gap_at_face_eV": 3.9, "tensile_surface_stress_averaged_over_directions_N_per_m": 0.0, "outer_atoms_move_out_from_slab_middle_A": {"Te": 0.01}}, "structure": {"cell": {"a": 4.993, "b": 9.501, "c": 13.363, "beta": 95.75}, "sites": [["Li", "8f", 0.2081, 0.2536, 0.3196], ["Li", "8f", 0.2087, 0.0616, 0.8168], ["Te", "8f", 0.2428, 0.4032, 0.9137], ["O", "8f", 0.1321, 0.4054, 0.6076], ["O", "8f", 0.1789, 0.053, 0.6687], ["O", "8f", 0.1824, 0.2449, 0.1712]], "relaxed_in": "r²SCAN+rVV10", "starting_structure": "a calculated one from the Materials Project", "slab": {"atoms": 48, "thickness_A": 26.6, "surface_cell": {"a": 4.99, "b": 5.37, "gamma": 62.3}}}, "ground_state": {"method": "r²SCAN+rVV10", "program": "dft", "energy_above_hull_meV_per_atom": 0, "magnetic_order": "none"}, "run_times": {"this_property": ["The learned potential PET-OMat, first guess at the structure, which DFT may not use (24 atoms): 11 s on 4 vCPUs (AMD EPYC).", "The learned potential PET-OMat, screening and relaxations of candidate slabs, 2 runs: 4.4 min (at most 200 atoms, 1 face) and 9.0 min (at most 128 atoms, 17 faces) on 16 vCPUs (Intel Xeon).", "r²SCAN+rVV10 relaxation in a fixed cell, 2 runs (12 k-points, cell with vacuum): 11 s (24 atoms, 6 steps) and 18 s (48 atoms, 2 steps) on 16 vCPUs (AMD EPYC).", "r²SCAN+rVV10 single point, 2 runs (20 k-points, cell with vacuum): 6 s (24 atoms) and 15 s (48 atoms) on 16 vCPUs (AMD EPYC).", "r²SCAN+rVV10 single point, 2 runs (24 atoms): 11 s (9 k-points, cell with vacuum) and 17 s (40 k-points) on 4 vCPUs (AMD EPYC).", "r²SCAN+rVV10 single point with band energies (48 atoms, 20 k-points, bands at 38 k-points, cell with vacuum): 43 s on 16 vCPUs (AMD EPYC).", "r²SCAN+rVV10 single point with band energies, 2 runs (24 atoms, bands at 1 k-point): 9 s (24 k-points) and 11 s (30 k-points) on 4 vCPUs (AMD EPYC).", "HSE06 single point with band energies (24 atoms, 24 k-points, bands at 2 k-points): 39 s on 16 vCPUs (AMD EPYC).", "HSE06 single point (24 atoms, 9 k-points, cell with vacuum): 22 s on 16 vCPUs (AMD EPYC).", "Together these used 4.3 vCPU-hours."]}}